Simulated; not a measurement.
{"formula": "La8NiCu2", "space_group": "C2/m", "property": "optical response and colour of a metal", "method": {"name": "r²SCAN", "program": "dft", "known_error": "In our tests on 21 metals, its reflectance near 633 nm missed the measured one by 4 percentage points in the median, but by 19 to 28 in copper, TiN and AuAl₂, and in an earlier test by 38 in VN."}, "notes": ["The spectrum is that of independent particles, without local fields or spin–orbit coupling. The free electrons' damping isn't calculated, but taken as 0.1 eV. The transitions between bands are smeared by 0.1 eV, and their lifetimes, which would smooth peaks and dips, are left out.", "A reflectance is a flat surface's at normal incidence, and the colour is that of its mirror reflection in daylight. They and ε are means over polarisations. The film is free-standing and has that mean ε, and the sunlight is AM1.5G. The sphere is far smaller than the wavelength, and a value for a range is a mean over photon energy.", "r²SCAN misplaces the f levels of La, so the transitions from or to them are unreliable.", "The lowest plasmon is taken as the first energy at which ε₁ rises through zero with an ε₂ under 2, or under 5 if that zero is sharp. The strongest peak of energy loss can lie far higher. Over 8 eV ε₁ often grazes zero, so the plasmon can be many eV wide, and another zero could have counted. Its energy hasn't been tested against measurement."], "structure": {"cell": {"a": 18.563, "b": 5.111, "c": 6.921, "beta": 102.04}, "sites": [["La", "4i", 0.0861, 0, 0.4436], ["La", "4i", 0.1646, 0, -0.0299], ["La", "4i", 0.3007, 0, 0.6555], ["La", "4i", 0.4692, 0, 0.1986], ["Ni", "2a", 0, 0, 0], ["Cu", "4i", 0.3125, 0, 0.2522]], "relaxed_in": "r²SCAN", "starting_structure": "a calculated one from the Alexandria database"}, "values": {"unscreened_plasma_energy_of_free_electrons_eV": 2.43, "least_unscreened_plasma_energy_over_polarisations_eV": 1.86, "polarisation_of_plasmon_and_onset": "in the direction in which the crystal conducts best", "lowest_plasmon_eV": 10.68, "interband_onset_eV": null, "reflectance_percent": {"450 nm": 61, "550 nm": 67, "633 nm": 66, "650 nm": 66}, "permittivity_at_633_nm": {"ε1": -11, "ε2": 24}, "interband_ε2": {"0.5 eV": 95, "0.75 eV": 67, "1 eV": 50, "1.25 eV": 42, "1.5 eV": 35, "2 eV": 24, "3 eV": 10, "5 eV": 4.9}, "plasmonic_quality_−ε1/ε2_at_633_nm": 0.44, "colour_CIELAB": {"L*": 85, "a*": -2, "b*": 4, "C*": 5}, "sunlight_absorbed_by_an_opaque_piece_percent": 34, "daylight_through_a_10_nm_film_percent": 21, "width_of_hyperbolic_range_eV": 0.0, "absorption_of_a_small_sphere_in_water_um2_per_um3": {"400 to 700 nm": 17, "700 to 1350 nm": 3.8}, "mean_interband_ε2_from_800_to_2500_nm": 55}, "ground_state": {"method": "r²SCAN", "program": "dft", "energy_above_hull_meV_per_atom": 34, "magnetic_order": "none"}, "notes_on_the_results": {"notes": ["The free electrons' plasma energy is 2.43 eV (2.8 along b, 2.5 at 22° from c and 1.9 at 34° from a). The plasmon is given for light polarised in the direction in which the crystal conducts best. With the transitions between bands, the lowest plasmon lies at 10.68 eV, where that polarisation's ε₁ rises through zero and ε₂, with the free electrons' part, is 0.58.", "For light polarised in the direction in which the crystal conducts best, the ε₂ of the transitions between bands is already over 1 at 0.3 eV, the lowest energy that is looked at, so no onset is given. A clear window, in which it stays under 1 just above the plasmon, is looked for only where the plasmon lies under 5 eV.", "At 633 nm, depending on the polarisation, the reflectance runs from 65 to 67%, a contrast of 2 points.", "The absorption of a small sphere of it in water has no strong, clear peak between 0.5 and 5 eV, but rises to 107 μm² per μm³ by 5 eV. The sphere's plasmon needs ε₁ near −3.5 and a small ε₂.", "From 0.3 eV, the lowest energy that is looked at, to 0.92 eV, ε₁ is negative for one polarisation and positive for another. But to count as hyperbolic it has to be larger in size than ε₂ in both, and no such range is 0.05 eV wide. Within that stretch it comes nearest at 0.30 eV, where ε is −35 + 153i along b and 39 + 182i at 26° from a."]}, "run_times": {"this_property": ["r²SCAN single point with independent-particle optics (11 atoms, 200 k-points, 100-point k-mesh for the optics, 262 bands, k·p interpolation between the k-points): 69 s on 16 vCPUs (AMD EPYC)."]}}